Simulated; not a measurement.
{"formula": "V3Mn4Ge", "space_group": "Pmmm", "property": "magnetic ground state among collinear orders", "method": {"name": "r²SCAN", "program": "dft", "known_error": "On metals of V to Ni other than oxides and halides in our tests, it told rightly whether a magnet has a net moment or is an antiferromagnet in 82 of 96, made strong magnets' net moments 14% too large on average, and gave moments to 13 of 22 that have no magnetic order. Its competing phases and elements may have used any of our builds. Put on one zero, their energies agreed within 0.13 meV per atom in nine of ten, but about one magnetic run in fifty ended in another state."}, "notes": ["The moments are spins alone, and a site's is that within a sphere whose radius is about 0.4 of its atom's shortest bond.", "A label such as V1 counts that element's sites, in the structure's order.", "The polarisation is averaged over about 0.1 eV.", "Moments that are too large can reverse the polarisation's sign, as they do in iron.", "In our tests r²SCAN made most magnetic metals' net moments too large, a few by over half. A weak moment can be several times too large, and even a large one may not be real.", "r²SCAN's large moments on V or Mn made several metals' volumes over 5% too large in our tests."], "caution": "Some of these results are doubtful; see the notes after them.", "values": {"magnetic_order": "ferrimagnetic", "kind_of_order_is_decided_in_this_method": true, "net_moment_μB_per_formula_unit": 5.03, "magnetisation_T": 0.53, "site_moments_μB": {"V1": -2.05, "V2": -2.08, "Mn1": 3.11, "Mn2": 3.13, "Mn3": 3.15, "Ge": -0.06}, "spin_polarisation_at_fermi_level_percent": 82, "list_of_orders": [{"order": "the ground state's order (spins opposed in all of the Mn2–V2 pairs at 2.57 Å, all of the Mn3–V1 pairs at 2.59 Å and all of the Mn1–V1 pairs at 2.61 Å)", "energy_meV_per_magnetic_atom": 0}, {"order": "spins opposed in none of the Mn2–V2 pairs at 2.57 Å, all of the Mn3–V1 pairs at 2.59 Å and all of the Mn1–V1 pairs at 2.61 Å", "energy_meV_per_magnetic_atom": 139}, {"order": "spins opposed in half of the Mn2–V2 pairs at 2.57 Å, half of the Mn3–V1 pairs at 2.59 Å and all of the Mn1–V1 pairs at 2.61 Å", "energy_meV_per_magnetic_atom": 233}]}, "structure": {"cell": {"a": 3.114, "b": 4.195, "c": 8.416}, "sites": [["V", "1a", 0, 0, 0], ["V", "2r", 0, 0.5, 0.2568], ["Mn", "1f", 0.5, 0.5, 0], ["Mn", "1h", 0.5, 0.5, 0.5], ["Mn", "2s", 0.5, 0, 0.2464], ["Ge", "1c", 0, 0, 0.5]], "relaxed_in": "r²SCAN", "starting_structure": "a calculated one from the Alexandria database"}, "ground_state": {"method": "r²SCAN", "program": "dft", "energy_above_hull_meV_per_atom": 0}, "notes_on_the_results": {"notes": ["By their coarse meshes of k-points, the list's energies can be several meV off.", "Spins are opposed in all of the Mn2–V2 pairs at 2.57 Å and in all of the Mn3–V1 pairs at 2.59 Å.", "This is the lowest state found from 47 collinear starts. The list's distances and energies, per V or Mn atom, are from rougher runs with fewer k-points, on the structure relaxed from parallel spins. Some spins of a parallel start turned over by themselves, so there is no relaxed parallel state to compare with. The list leaves out further states, from +259 up."]}}